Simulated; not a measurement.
{"formula": "Ba2MgPd2", "space_group": "C2/m", "property": "optical response and colour of a metal", "method": {"name": "r²SCAN", "program": "dft", "known_error": "In our tests on 21 metals, its reflectance near 633 nm missed the measured one by 4 percentage points in the median, but by 19 to 28 in copper, TiN and AuAl₂, and in an earlier test by 38 in VN."}, "notes": ["The spectrum is that of independent particles, without local fields or spin–orbit coupling. The free electrons' damping isn't calculated, but taken as 0.1 eV. The transitions between bands are smeared by 0.1 eV, and their lifetimes, which would smooth peaks and dips, are left out.", "A reflectance is a flat surface's at normal incidence, and the colour is that of its mirror reflection in daylight. They and ε are means over polarisations. The film is free-standing and has that mean ε, and the sunlight is AM1.5G. The sphere is far smaller than the wavelength, and a value for a range is a mean over photon energy. The dip is the lowest clear local minimum from 390 to 750 nm, and its place is only rough.", "The lowest plasmon is taken as the first energy at which ε₁ rises through zero with an ε₂ under 2, or under 5 if that zero is sharp. The strongest peak of energy loss can lie far higher."], "structure": {"cell": {"a": 13.032, "b": 4.491, "c": 11.638, "beta": 120.89}, "sites": [["Ba", "4i", 0.0157, 0, 0.1813], ["Ba", "4i", 0.1745, 0, 0.6115], ["Mg", "4i", 0.2764, 0, 0.1109], ["Pd", "4i", 0.3683, 0, 0.944], ["Pd", "4i", 0.4899, 0, 0.3721]], "relaxed_in": "r²SCAN", "starting_structure": "a calculated one from the Alexandria database"}, "values": {"unscreened_plasma_energy_of_free_electrons_eV": 2.49, "least_unscreened_plasma_energy_over_polarisations_eV": 2.32, "polarisation_of_plasmon_and_onset": "in the direction in which the crystal conducts best", "lowest_plasmon_eV": 7.16, "interband_onset_eV": null, "reflectance_percent": {"450 nm": 40, "550 nm": 45, "633 nm": 46, "650 nm": 46}, "permittivity_at_633_nm": {"ε1": -0.81, "ε2": 12}, "dip_in_reflectance": {"wavelength_nm": 450, "reflectance_percent": 40}, "interband_ε2": {"0.5 eV": 53, "0.75 eV": 38, "1 eV": 23, "1.25 eV": 21, "1.5 eV": 15, "2 eV": 12, "3 eV": 9.6, "5 eV": 3.1}, "plasmonic_quality_−ε1/ε2_at_633_nm": 0.07, "colour_CIELAB": {"L*": 73, "a*": 0, "b*": 4, "C*": 4}, "sunlight_absorbed_by_an_opaque_piece_percent": 47, "daylight_through_a_10_nm_film_percent": 39, "width_of_hyperbolic_range_eV": 0.0, "absorption_of_a_small_sphere_in_water_um2_per_um3": {"400 to 700 nm": 24, "700 to 1350 nm": 8.5}, "mean_interband_ε2_from_800_to_2500_nm": 28}, "ground_state": {"method": "r²SCAN", "program": "dft", "energy_above_hull_meV_per_atom": 32, "magnetic_order": "none"}, "notes_on_the_results": {"notes": ["The free electrons' plasma energy is 2.49 eV (2.6 along c, 2.5 along b and 2.3 perpendicular to the bc plane). The plasmon is given for light polarised in the direction in which the crystal conducts best. With the transitions between bands, the lowest plasmon lies at 7.16 eV, where that polarisation's ε₁ rises through zero and ε₂, with the free electrons' part, is 1.7.", "For light polarised in the direction in which the crystal conducts best, the ε₂ of the transitions between bands is already over 1 at 0.3 eV, the lowest energy that is looked at, so no onset is given. A clear window, in which it stays under 1 just above the plasmon, is looked for only where the plasmon lies under 5 eV.", "At 633 nm, by axis, ε is −1.9 + 10i nearly perpendicular to the bc plane, −1.1 + 14i at 3° from c and 0.51 + 10i along b. Depending on the polarisation, the reflectance runs from 42 to 49%, a contrast of 8 points by the unrounded values.", "The absorption of a small sphere of it in water has no strong, clear peak between 0.5 and 5 eV, but rises to 146 μm² per μm³ by 5 eV. The sphere's plasmon needs ε₁ near −3.5 and a small ε₂.", "From 1.88 eV to 3.18 eV, ε₁ is negative for one polarisation and positive for another, and that is the widest of several such stretches. But to count as hyperbolic it has to be larger in size than ε₂ in both, and no such range is 0.05 eV wide. Within that stretch it comes nearest at 2.96 eV, where ε is −2.0 + 8.8i at 28° from a and 2.3 + 9.9i along b."]}, "run_times": {"this_property": ["r²SCAN single point with independent-particle optics (10 atoms, 225 k-points, 187 bands, k·p interpolation between the k-points): 78 s on 16 vCPUs (AMD EPYC)."]}}